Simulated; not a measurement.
{"formula": "W2O2(PO4)(P2O7)", "space_group": "P-1", "property": "band gap", "method": {"name": "HSE06, without phonons or spin–orbit coupling", "program": "dft", "known_error": "In our one test on a magnet of a 4d or 5d metal HSE06's gap was about 2 eV wider than the measured one, and in 44 magnetic insulators of 3d metals it missed by 0.7 eV on average."}, "notes": ["Those differ slightly, which adds to the error of any difference between the runs, and can by itself fail a check.", "The least direct gap is taken within one spin.", "HSE06's band edges were sought on its k-mesh, at points where the ground state's bands lie at or near their edges, and where its own levels pointed to a narrower gap. So a place that symmetry doesn't fix is usually taken from those bands, and is only rough.", "Spin–orbit coupling, which is left out, may change this gap.", "An atomic sphere holds only a third to three quarters of a 4d or 5d ion's spin.", "Coordinates of k are in the reciprocal axes of the conventional cell.", "The remaining notes are on the crystal's structure and ground state.", "The gap in r²SCAN+U may be too narrow, but a U on Mo or W can also open a gap in a crystal that is really a metal.", "The magnetic orders were compared without spin–orbit coupling, which is strong on W, and can change which is lowest.", "r²SCAN+U can choose the wrong magnetic order, or give one to a crystal that really has none.", "A U can give moments to a compound with one d electron that really has none, as it does the metal SrVO₃, and VO₂, whose ions really pair."], "caution": "Some of these results are doubtful; see the notes after them.", "structure": {"cell": {"a": 6.346, "b": 6.907, "c": 12.419, "alpha": 81.45, "beta": 87.1, "gamma": 76.13}, "sites": [["W", "2i", 0.1951, 0.1723, 0.1278], ["W", "2i", 0.2389, 0.1868, 0.6218], ["P", "2i", 0.1347, 0.3782, 0.354], ["P", "2i", 0.2614, 0.9912, 0.8785], ["P", "2i", 0.279, 0.7436, 0.3141], ["O", "2i", 0.0812, 0.8098, 0.3857], ["O", "2i", 0.0943, 0.5019, 0.6395], ["O", "2i", 0.1036, 0.8534, 0.875], ["O", "2i", 0.1614, 0.2135, 0.2784], ["O", "2i", 0.1442, 0.4206, 0.081], ["O", "2i", 0.2182, 0.1691, 0.7899], ["O", "2i", 0.2379, 0.2786, 0.4606], ["O", "2i", 0.237, 0.0645, 0.9901], ["O", "2i", 0.2713, 0.8669, 0.2021], ["O", "2i", 0.2833, 0.5191, 0.2936], ["O", "2i", 0.3297, 0.9354, 0.626], ["O", "2i", 0.4814, 0.7282, 0.3767], ["O", "2i", 0.4916, 0.8559, 0.8712]], "relaxed_in": "r²SCAN+U (U = 3 eV on W)", "starting_structure": "a calculated one from the Alexandria database"}, "values": {"band_gap_eV": 0.86, "gap_type": "indirect", "valence_top_at": "zone-boundary point k = (0, 0.5, 0.5)", "conduction_bottom_at": "near k = (0.31, 0.01, 0.37)", "least_direct_gap_eV": 0.95, "least_direct_gap_at": "zone-boundary point k = (0, 0, 0.5)", "band_gap_with_spin_orbit_eV": null, "sizes_of_the_largest_moments_within_atomic_spheres_μB": {"W": 0.33}}, "ground_state": {"method": "r²SCAN+U", "program": "dft", "energy_above_hull_meV_per_atom": 1, "band_gap_eV": 1.09, "band_gap_with_spin_orbit_eV": 1.06, "magnetic_order": "ferromagnetic", "kind_of_order_is_decided_in_this_method": false}, "notes_on_the_results": {"notes": ["Both edges belong to the majority spin.", "HSE06 can hold up moments and open a false gap in a compound of a 4d or 5d metal that is really a metal, as many ruthenates and molybdates are.", "HSE06 with spin–orbit coupling isn't set up here for magnets. The change that the coupling makes in r²SCAN+U would leave a gap of 0.83 eV, but what it does to this partly filled shell there needn't hold in HSE06.", "The remaining notes are on the crystal's structure and ground state.", "The magnetic order is undecided, since the lowest states are too close to rank with confidence.", "The gap depends on the order: in r²SCAN+U and on the same k-points, another state, with opposed spins and no net moment, has a gap that is 0.13 eV wider."]}, "run_times": {"this_property": ["HSE06 single point with band energies (36 atoms, 18 k-points, bands at 8 k-points, spin-polarised): 76 s on 32 vCPUs (AMD EPYC).", "PBEsol+U single point, 2 runs (36 atoms, 6 k-points, spin-polarised): 18 to 20 s each on 4 vCPUs (AMD EPYC).", "PBEsol+U search for the lowest filling of the orbitals (36 atoms, 6 k-points, spin-polarised, light settings): 2.0 min on 4 vCPUs (AMD EPYC).", "HSE06 single point with band energies (36 atoms, 18 k-points, bands at 8 k-points, spin-polarised): 9.7 min on 32 vCPUs (AMD EPYC).", "Together these used 6.0 vCPU-hours."]}}